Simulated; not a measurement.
{"formula": "Lu(SeO3)Cl", "space_group": "Pnma", "property": "orbital make-up of the electronic states", "method": {"name": "r²SCAN, with Löwdin's projections of the states", "program": "our DFT code", "known_error": "In our tests on 61 crystals, our DFT code and VASP agreed within 0.05 eV on a centre and 1 point on a share nine times in ten, but another choice of orbitals often changes a share by 10 to 60% of itself, and typically moves a centre by 0.1 eV, or by 0.3 for an early metal's d and 0.7 for a metal's p."}, "notes": ["Our DFT code projects the states on free atoms' orbitals, made orthogonal by Löwdin's method, and our own script averages over energy, so counts and shares are approximate.", "A shell's centre is the mean energy of the middle 80% of its filled states, over all its element's atoms, and its marks are the means around their 10% and 90% points. Its count includes its share of the bonds, so a formally empty shell has one too.", "What a shell has below the lowest energy that is counted, as in the 2s bands of N, O and F, is left out, so its count can be short.", "Energies are from the valence-band top, and states are counted down to −12 eV. A shell may have gaps between its marks, so its centre is a mean and needn't be a level. Weight in a distant band can pull a mark far out, and the centre too.", "The shares of the highest filled and the lowest empty state are means over any states that are degenerate with them. Those within 0.3 eV can differ, since a flatter band nearby can outweigh that state.", "The rest of the states lies in shells that aren't named, such as most elements' outer s, or in no orbital, as between the atoms. Most metals' empty p shells aren't projected on, so their neighbours' counts and shares take in part of that weight.", "The d shell of Lu is wide enough to take in part of the neighbours' states, so its weight in the filled states can be too high.", "r²SCAN puts Lu's filled 4f levels too high, so their centre is too shallow, and their share of the highest filled states can be too high.", "These states are calculated without spin–orbit coupling, which would split Lu 4f and Se 4p.", "The remaining notes are on the crystal's structure and ground state.", "The gap in r²SCAN is typically 20 to 30% too narrow, by our tests."], "structure": {"cell": {"a": 7.217, "b": 6.826, "c": 8.655}, "sites": [["Lu", "4c", 0.1006, 0.25, 0.0395], ["Se", "4c", 0.2103, 0.25, 0.6345], ["Cl", "4c", 0.4314, 0.25, 0.1863], ["O", "4c", 0.2514, 0.25, 0.8247], ["O", "8d", 0.139, 0.5716, 0.0696]], "relaxed_in": "r²SCAN", "starting_structure": "a calculated one from the Materials Project"}, "values": {"filled_shells": {"Lu 5d": {"electrons_per_atom": 1.2, "centre_eV": -2.74, "lower_mark_eV": -6.0, "upper_mark_eV": -0.9}, "Lu 4f": {"electrons_per_atom": 14.0, "centre_eV": -2.03, "lower_mark_eV": -2.3, "upper_mark_eV": -1.6}, "Se 4p": {"electrons_per_atom": 2.1, "centre_eV": -4.62, "lower_mark_eV": -5.8, "upper_mark_eV": -0.9}, "Cl 3p": {"electrons_per_atom": 5.5, "centre_eV": -1.24, "lower_mark_eV": -2.6, "upper_mark_eV": -0.4}, "O 2p": {"electrons_per_atom": 4.9, "centre_eV": -2.52, "lower_mark_eV": -5.9, "upper_mark_eV": -0.5}}, "shares_within_0.3_eV_of_the_valence_band_top_percent": {"O 2p": 52, "Cl 3p": 25, "Se 4p": 9, "Lu 4f": 3, "Lu 5d": 2, "the rest": 9}, "shares_within_0.3_eV_of_the_conduction_band_bottom_percent": {"Se 4p": 55, "O 2p": 19, "Lu 5d": 10, "Cl 3p": 1, "the rest": 15}, "shares_of_the_highest_filled_state_percent": {"O 2p": 59, "Cl 3p": 18, "Se 4p": 10, "Lu 4f": 2, "Lu 5d": 2, "the rest": 9}, "shares_of_the_lowest_empty_state_percent": {"Se 4p": 57, "O 2p": 19, "Lu 5d": 7, "Cl 3p": 1, "the rest": 16}}, "ground_state": {"method": "r²SCAN", "program": "our DFT code", "energy_above_hull_meV_per_atom": 0, "magnetic_order": "none"}, "run_times": {"this_property": ["Our DFT code, r²SCAN single point with density of states (24 atoms, 48 k-points, 448-point k-mesh for the density of states): 57 s on 16 vCPUs (AMD EPYC)."]}}